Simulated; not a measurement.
{"formula": "Ba2MnO3", "space_group": "C2/c", "property": "infrared spectrum", "method": {"name": "r²SCAN+U (U = 1.7 eV on Mn), from the harmonic vibrations at Γ and the Born charges, with those charges from Berry phases, and with the electronic permittivity in HSE06", "program": "dft", "known_error": "In our tests of r²SCAN on 200 measured infrared and Raman lines of 41 crystals, half of the frequencies were within 1.6% and nine in ten within 7%, soft ones worst, but no intensity was compared with a measurement; none of those tests was on a magnet."}, "notes": ["By symmetry, the optical modes are 17Ag + 19Bg, seen in Raman spectra alone; and 16Au + 17Bu, seen in infrared spectra alone.", "Only a few kinds of bond are examined in naming a mode's motion, so it may also stretch others.", "The magnetic order has less symmetry than the atoms, and the modes are averaged over its domains, so any splitting that it causes is left out.", "The lines are at their harmonic, transverse frequencies. Stability away from Γ wasn't calculated. Intensities are areas, averaged over directions and for a mole of the formula as it's written. A relative one has the largest as 100, and is null where symmetry forbids the line. Brackets give the direction of the field that is absorbed. Only the main shares of the kinetic energy are given.", "The remaining notes are on the crystal's structure and ground state.", "A measured crystal that otherwise matches it is reported with a distortion to a lower symmetry, which the calculated one lacks.", "In our tests on oxides of divalent Mn or Ni, the gap in r²SCAN with a U was mostly too narrow, by up to 1.8 eV.", "r²SCAN+U can choose the wrong magnetic order, or give one to a crystal that really has none."], "caution": "Some of these results are doubtful; see the notes after them.", "values": {"infrared_active_lines": 33, "strongest_line_cm-1": 393, "its_intensity_km_per_mol": 533, "total_intensity_km_per_mol": 3686, "highest_polar_longitudinal_frequency_cm-1": 612, "lines": [{"frequency_cm-1": 56, "symmetry": "Bg", "relative_intensity": null, "raman_active": true, "kinetic_energy": "Ba 77%, Mn 15%"}, {"frequency_cm-1": 60, "symmetry": "Bu (⊥ b)", "relative_intensity": 0, "raman_active": false, "kinetic_energy": "Ba 90%"}, {"frequency_cm-1": 64, "symmetry": "Au (∥ b)", "relative_intensity": 0, "raman_active": false, "kinetic_energy": "Ba 92%"}, {"frequency_cm-1": 69, "symmetry": "Ag", "relative_intensity": null, "raman_active": true, "kinetic_energy": "Ba 80%"}, {"frequency_cm-1": 80, "symmetry": "Ag", "relative_intensity": null, "raman_active": true, "kinetic_energy": "Ba 88%"}, {"frequency_cm-1": 85, "symmetry": "Bg", "relative_intensity": null, "raman_active": true, "kinetic_energy": "Ba 90%"}, {"frequency_cm-1": 87, "symmetry": "Ag", "relative_intensity": null, "raman_active": true, "kinetic_energy": "Ba 86%"}, {"frequency_cm-1": 89, "symmetry": "Bu (⊥ b)", "relative_intensity": 5, "raman_active": false, "kinetic_energy": "Ba 88%"}, {"frequency_cm-1": 90, "symmetry": "Au (∥ b)", "relative_intensity": 0, "raman_active": false, "kinetic_energy": "Ba 97%"}, {"frequency_cm-1": 91, "symmetry": "Bg", "relative_intensity": null, "raman_active": true, "kinetic_energy": "Ba 97%"}, {"frequency_cm-1": 101, "symmetry": "Bu (⊥ b)", "relative_intensity": 0, "raman_active": false, "kinetic_energy": "Ba 92%"}, {"frequency_cm-1": 101, "symmetry": "Bg", "relative_intensity": null, "raman_active": true, "kinetic_energy": "Ba 98%"}, {"frequency_cm-1": 104, "symmetry": "Au (∥ b)", "relative_intensity": 2, "raman_active": false, "kinetic_energy": "Ba 86%"}, {"frequency_cm-1": 105, "symmetry": "Ag", "relative_intensity": null, "raman_active": true, "kinetic_energy": "Ba 94%"}, {"frequency_cm-1": 109, "symmetry": "Bg", "relative_intensity": null, "raman_active": true, "kinetic_energy": "Ba 86%"}, {"frequency_cm-1": 115, "symmetry": "Bu (⊥ b)", "relative_intensity": 19, "raman_active": false, "kinetic_energy": "Ba 73%, Mn 16%"}, {"frequency_cm-1": 116, "symmetry": "Au (∥ b)", "relative_intensity": 0, "raman_active": false, "kinetic_energy": "Ba 87%"}, {"frequency_cm-1": 119, "symmetry": "Au (∥ b)", "relative_intensity": 0, "raman_active": false, "kinetic_energy": "Ba 95%"}, {"frequency_cm-1": 120, "symmetry": "Ag", "relative_intensity": null, "raman_active": true, "kinetic_energy": "Ba 82%"}, {"frequency_cm-1": 121, "symmetry": "Bg", "relative_intensity": null, "raman_active": true, "kinetic_energy": "Ba 77%"}, {"frequency_cm-1": 126, "symmetry": "Bu (⊥ b)", "relative_intensity": 42, "raman_active": false, "kinetic_energy": "Ba 52%, O 26%, Mn 22%"}, {"frequency_cm-1": 129, "symmetry": "Bg", "relative_intensity": null, "raman_active": true, "kinetic_energy": "Mn 44%, Ba 30%, O 26%"}, {"frequency_cm-1": 131, "symmetry": "Ag", "relative_intensity": null, "raman_active": true, "kinetic_energy": "Ba 85%"}, {"frequency_cm-1": 143, "symmetry": "Ag", "relative_intensity": null, "raman_active": true, "kinetic_energy": "O 58%, Ba 29%"}, {"frequency_cm-1": 146, "symmetry": "Au (∥ b)", "relative_intensity": 51, "raman_active": false, "kinetic_energy": "O 49%, Mn 27%, Ba 24%"}, {"frequency_cm-1": 148, "symmetry": "Bu (⊥ b)", "relative_intensity": 48, "raman_active": false, "kinetic_energy": "O 56%, Ba 24%, Mn 20%"}, {"frequency_cm-1": 156, "symmetry": "Bg", "relative_intensity": null, "raman_active": true, "kinetic_energy": "O 68%, Mn 22%"}, {"frequency_cm-1": 157, "symmetry": "Au (∥ b)", "relative_intensity": 4, "raman_active": false, "kinetic_energy": "O 42%, Mn 42%, Ba 16%"}, {"frequency_cm-1": 159, "symmetry": "Ag", "relative_intensity": null, "raman_active": true, "kinetic_energy": "Mn 45%, O 33%, Ba 22%"}, {"frequency_cm-1": 167, "symmetry": "Bg", "relative_intensity": null, "raman_active": true, "kinetic_energy": "Mn 44%, O 33%, Ba 23%"}, {"frequency_cm-1": 168, "symmetry": "Bu (⊥ b)", "relative_intensity": 20, "raman_active": false, "kinetic_energy": "Mn 50%, O 34%, Ba 15%"}, {"frequency_cm-1": 170, "symmetry": "Bu (⊥ b)", "relative_intensity": 15, "raman_active": false, "kinetic_energy": "O 58%, Mn 28%"}, {"frequency_cm-1": 173, "symmetry": "Au (∥ b)", "relative_intensity": 4, "raman_active": false, "kinetic_energy": "O 61%, Mn 28%"}, {"frequency_cm-1": 175, "symmetry": "Ag", "relative_intensity": null, "raman_active": true, "kinetic_energy": "O 59%, Mn 21%, Ba 20%"}, {"frequency_cm-1": 183, "symmetry": "Bg", "relative_intensity": null, "raman_active": true, "kinetic_energy": "O 58%, Mn 39%"}, {"frequency_cm-1": 194, "symmetry": "Bg", "relative_intensity": null, "raman_active": true, "kinetic_energy": "O 69%, Mn 26%"}, {"frequency_cm-1": 202, "symmetry": "Au (∥ b)", "relative_intensity": 2, "raman_active": false, "kinetic_energy": "O 82%"}, {"frequency_cm-1": 206, "symmetry": "Bu (⊥ b)", "relative_intensity": 31, "raman_active": false, "kinetic_energy": "O 88%"}, {"frequency_cm-1": 206, "symmetry": "Ag", "relative_intensity": null, "raman_active": true, "kinetic_energy": "O 72%, Mn 24%"}, {"frequency_cm-1": 215, "symmetry": "Bu (⊥ b)", "relative_intensity": 36, "raman_active": false, "kinetic_energy": "O 75%, Mn 23%"}, {"frequency_cm-1": 228, "symmetry": "Bg", "relative_intensity": null, "raman_active": true, "kinetic_energy": "O 85%"}, {"frequency_cm-1": 230, "symmetry": "Au (∥ b)", "relative_intensity": 26, "raman_active": false, "kinetic_energy": "O 84%"}, {"frequency_cm-1": 232, "symmetry": "Bu (⊥ b)", "relative_intensity": 81, "raman_active": false, "kinetic_energy": "O 81%, Mn 19%"}, {"frequency_cm-1": 233, "symmetry": "Ag", "relative_intensity": null, "raman_active": true, "kinetic_energy": "O 91%"}, {"frequency_cm-1": 241, "symmetry": "Bg", "relative_intensity": null, "raman_active": true, "kinetic_energy": "O 95%"}, {"frequency_cm-1": 243, "symmetry": "Au (∥ b)", "relative_intensity": 0, "raman_active": false, "kinetic_energy": "Mn 52%, O 46%"}, {"frequency_cm-1": 243, "symmetry": "Ag", "relative_intensity": null, "raman_active": true, "kinetic_energy": "Mn 52%, O 45%"}, {"frequency_cm-1": 259, "symmetry": "Bu (⊥ b)", "relative_intensity": 3, "raman_active": false, "kinetic_energy": "O 86%"}, {"frequency_cm-1": 260, "symmetry": "Au (∥ b)", "relative_intensity": 5, "raman_active": false, "kinetic_energy": "O 58%, Mn 40%"}, {"frequency_cm-1": 268, "symmetry": "Ag", "relative_intensity": null, "raman_active": true, "kinetic_energy": "O 69%, Mn 29%"}, {"frequency_cm-1": 285, "symmetry": "Bg", "relative_intensity": null, "raman_active": true, "kinetic_energy": "O 91%"}, {"frequency_cm-1": 306, "symmetry": "Ag", "relative_intensity": null, "raman_active": true, "kinetic_energy": "O 88%"}, {"frequency_cm-1": 309, "symmetry": "Au (∥ b)", "relative_intensity": 30, "raman_active": false, "kinetic_energy": "O 89%"}, {"frequency_cm-1": 314, "symmetry": "Bu (⊥ b)", "relative_intensity": 1, "raman_active": false, "kinetic_energy": "O 87%"}, {"frequency_cm-1": 325, "symmetry": "Bg", "relative_intensity": null, "raman_active": true, "kinetic_energy": "O 95%"}, {"frequency_cm-1": 385, "symmetry": "Bu (⊥ b)", "relative_intensity": 61, "raman_active": false, "kinetic_energy": "O 87%", "motion": "stretches Mn–O"}, {"frequency_cm-1": 385, "symmetry": "Ag", "relative_intensity": null, "raman_active": true, "kinetic_energy": "O 80%, Mn 19%", "motion": "stretches Mn–O"}, {"frequency_cm-1": 393, "symmetry": "Au (∥ b)", "relative_intensity": 100, "raman_active": false, "kinetic_energy": "O 68%, Mn 32%", "motion": "stretches Mn–O"}, {"frequency_cm-1": 399, "symmetry": "Bg", "relative_intensity": null, "raman_active": true, "kinetic_energy": "O 86%", "motion": "stretches Mn–O"}, {"frequency_cm-1": 408, "symmetry": "Ag", "relative_intensity": null, "raman_active": true, "kinetic_energy": "O 77%, Mn 23%", "motion": "stretches Mn–O"}, {"frequency_cm-1": 420, "symmetry": "Bu (⊥ b)", "relative_intensity": 26, "raman_active": false, "kinetic_energy": "O 90%", "motion": "stretches Mn–O"}, {"frequency_cm-1": 437, "symmetry": "Au (∥ b)", "relative_intensity": 23, "raman_active": false, "kinetic_energy": "O 96%", "motion": "stretches Mn–O"}, {"frequency_cm-1": 446, "symmetry": "Bg", "relative_intensity": null, "raman_active": true, "kinetic_energy": "O 92%", "motion": "stretches Mn–O"}, {"frequency_cm-1": 461, "symmetry": "Bg", "relative_intensity": null, "raman_active": true, "kinetic_energy": "O 85%", "motion": "stretches Mn–O"}, {"frequency_cm-1": 464, "symmetry": "Ag", "relative_intensity": null, "raman_active": true, "kinetic_energy": "O 97%", "motion": "stretches Mn–O"}, {"frequency_cm-1": 466, "symmetry": "Bu (⊥ b)", "relative_intensity": 22, "raman_active": false, "kinetic_energy": "O 89%", "motion": "stretches Mn–O"}, {"frequency_cm-1": 493, "symmetry": "Au (∥ b)", "relative_intensity": 0, "raman_active": false, "kinetic_energy": "O 91%", "motion": "stretches Mn–O"}, {"frequency_cm-1": 585, "symmetry": "Bu (⊥ b)", "relative_intensity": 31, "raman_active": false, "kinetic_energy": "O 94%", "motion": "stretches Mn–O"}, {"frequency_cm-1": 591, "symmetry": "Bg", "relative_intensity": null, "raman_active": true, "kinetic_energy": "O 93%", "motion": "stretches Mn–O"}]}, "structure": {"cell": {"a": 5.825, "b": 11.6, "c": 12.696, "beta": 93.76}, "sites": [["Ba", "8f", 0.2292, 0.2056, 0.3498], ["Ba", "8f", 0.2353, 0.1052, 0.9262], ["Mn", "8f", 0.2156, 0.4967, 0.8323], ["O", "4e", 0, 0.005, 0.25], ["O", "4e", 0, 0.3929, 0.25], ["O", "8f", 0.1842, 0.3268, 0.8683], ["O", "8f", 0.2276, 0.0979, 0.5357]], "relaxed_in": "r²SCAN+U (U = 1.7 eV on Mn)", "starting_structure": "a measured one from the Crystallography Open Database"}, "ground_state": {"method": "r²SCAN+U", "program": "dft", "energy_above_hull_meV_per_atom": 0, "magnetic_order": "antiferromagnetic"}, "notes_on_the_results": {"notes": ["The field's k-mesh was a little too coarse. So HSE06's response is corrected by half of the change that PBEsol+U shows from that mesh to a converged one, since HSE06's electronic permittivity changed by about that share in our tests. Uncorrected, the mean electronic permittivity is 3.98. In our tests HSE06's electronic permittivity was 5% below the measured one in MnO, and 7 to 25% below PBEsol+U's in four oxides.", "The second strongest line, at 232 cm⁻¹, is 81% as strong as the strongest, so a small error could make them change places.", "The Born charges, as means over directions and each element's atoms, are 2.73 for Ba, 1.70 for Mn and −2.39 for O. A line's dipole needn't follow from the mean Born charges, since their principal values run from 1.33 to 2.09 for Mn and from −3.14 to −1.80 for O.", "The remaining notes are on the crystal's structure and ground state.", "The crystal's relaxation began in space group Cc with 24 atoms in the primitive cell, and ended within 0.03 Å of the higher symmetry of space group C2/c."]}, "run_times": {"this_property": ["r²SCAN+U finite-difference Γ-point phonons with their ground state (24 atoms, 40 k-points, spin-polarised): 58 min on 16 vCPUs (AMD EPYC).", "r²SCAN+U single point with Berry-phase polarisation, 73 runs (24 atoms, 75 k-points, spin-polarised): 2.9 to 6.7 min each on 16 vCPUs (AMD EPYC), summing to 5.0 h.", "HSE06 single point (24 atoms, 12 k-points, spin-polarised): 57 s on 16 vCPUs (AMD EPYC).", "HSE06 DFPT permittivity and Born charges with their ground state (24 atoms, 12 k-points, spin-polarised): 34 min on 32 vCPUs (AMD EPYC).", "PBEsol+U single point (24 atoms, 24 k-points, spin-polarised): 28 s on 4 vCPUs (AMD EPYC).", "PBEsol+U single point (24 atoms, 120 k-points, spin-polarised): 36 s on 16 vCPUs (AMD EPYC).", "PBEsol+U single point with band energies, 2 runs (24 atoms, 120 k-points, spin-polarised): 52 s (bands at 22 k-points) and 96 s (bands at 80 k-points) on 16 vCPUs (AMD EPYC).", "PBEsol+U DFPT permittivity and Born charges with their ground state, 2 runs (24 atoms, spin-polarised): 2.3 min (12 k-points) and 8.0 min (40 k-points, 160-point k-mesh for the field's response in a reduced basis) on 16 vCPUs (AMD EPYC).", "Together these used 117 vCPU-hours."]}}